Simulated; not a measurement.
{"formula": "Ag3Bi3SnS8", "space_group": "R-3m", "property": "band gap", "method": {"name": "HSE06, without phonons or spin–orbit coupling, but for the values that name the coupling", "program": "dft", "known_error": "In our tests on 56 compounds of Tl, Pb or Bi, HSE06 without spin–orbit coupling missed the measured gap by 0.5 eV on average, and was usually too wide."}, "notes": ["The change that spin–orbit coupling makes to the gap is from HSE06 made self-consistent with it.", "In our tests on 16 gaps under 4 eV, HSE06 with the coupling was 0.2 eV narrower than measured on average, and it can be 1 eV narrower in an ionic crystal.", "Coordinates of k are in the reciprocal axes of the conventional cell."], "values": {"band_gap_eV": 1.22, "gap_type": "indirect", "valence_top_at": "zone-boundary point k = (0, 0.5, 1)", "conduction_bottom_at": "Γ", "least_direct_gap_eV": 1.7, "least_direct_gap_at": "zone-boundary point k = (0, 0.5, 1)", "band_gap_with_spin_orbit_eV": 0.8, "least_direct_gap_with_spin_orbit_eV": 1.45}, "structure": {"cell": {"a": 7.962, "c": 19.09}, "sites": [["Ag", "9d", 0.5, 0, 0.5], ["Bi", "9e", 0.5, 0, 0], ["Sn", "3a", 0, 0, 0], ["S", "6c", 0, 0, 0.2481], ["S", "18h", 0.1522, 0.8478, 0.0801]], "relaxed_in": "r²SCAN", "starting_structure": "a calculated one from the Alexandria database"}, "ground_state": {"method": "r²SCAN", "program": "dft", "energy_above_hull_meV_per_atom": 8, "band_gap_eV": 0.72, "band_gap_with_spin_orbit_eV": 0.48, "magnetic_order": "none"}, "run_times": {"this_property": ["HSE06 single point with band energies (15 atoms, 50 k-points, bands at 2 k-points): 34 s on 16 vCPUs (AMD EPYC).", "HSE06 single point (15 atoms, 16 k-points): 12 s on 16 vCPUs (AMD EPYC).", "HSE06+SOC single point (15 atoms, 16 k-points): 68 s on 16 vCPUs (AMD EPYC).", "Together these used 30 vCPU-minutes."]}}